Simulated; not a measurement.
{"formula": "Ba17Ca12", "space_group": "I-43m", "property": "relaxed structure and formation energy", "method": {"name": "r²SCAN", "program": "dft", "known_error": "On alloys and other crystals with few anions or none in our tests, it missed measured formation enthalpies by 0.05 eV per atom and volumes by 1.5% on average. Its competing phases and elements may have used any of our builds. Put on one zero, their energies agreed within 0.13 meV per atom in nine of ten, but about one magnetic run in fifty ended in another state."}, "notes": ["A learned potential took the relaxation's first steps, and DFT finished it. No distortion of lower symmetry was looked for, except any that an order of spins or orbitals brings, so the crystal may be unstable against one.", "The hull is built from a list of measured and predicted phases of these elements, in the same method. Most of those were relaxed by a learned potential and then loosely by DFT, which in a few left the potential's cell as it was.", "The states at the Fermi level are averaged over about 0.1 eV.", "A label such as Ba1 counts that element's sites, in the structure's order.", "The formation energy is relative to bcc Ba and fcc Ca.", "Our list of phases has no other structure of this formula, so none was compared."], "caution": "Some of these results are doubtful; see the notes after them.", "values": {"formation_energy_eV_per_atom": 0.018, "energy_above_hull_meV_per_atom": 18, "cohesive_energy_eV_per_atom": 2.04, "band_gap_eV": 0.0, "states_at_fermi_level_per_eV_per_atom": 0.85, "unenhanced_sommerfeld_coefficient_mJ_per_K2_per_mol_of_atoms": 2.01, "density_g_per_cm3": 2.78, "volume_Å3_per_atom": 57.99, "magnetic_order": "ferromagnetic", "kind_of_order_is_decided_in_this_method": false, "net_moment_μB_per_formula_unit": 1.55, "dimensions_of_bonding": 3, "is_polar": false, "nearest_neighbours_Å": {"Ca–Ca": 3.86, "Ba–Ca": 4.2, "Ba–Ba": 4.23}, "neighbours": {"Ba1": "12 Ca at 4.54 Å and 4 Ba at 4.59 Å", "Ba2": "7 Ba (3 at 4.23, 1 at 4.59 and 3 at 5.13 Å) and 9 Ca (6 at 4.46 and 3 at 4.97 Å)", "Ba3": "5 Ca (1 at 4.20, 2 at 4.30 and 2 at 4.44 Å) and 8 Ba (7 at 4.23 to 4.55 and 1 at 5.13 Å)", "Ca": "3 Ca (1 at 3.86 and 2 at 3.87 Å) and 8 Ba at 4.20 to 4.54 Å"}, "lowest_mixture_of_other_formulas": [{"formula": "Ba", "share_of_atoms": 0.586}, {"formula": "Ca", "share_of_atoms": 0.414}], "energy_above_that_mixture_meV_per_atom": 18}, "structure": {"cell": {"a": 14.983}, "sites": [["Ba", "2a", 0, 0, 0], ["Ba", "8c", 0.177, 0.177, 0.177], ["Ba", "24g", 0.139, 0.139, 0.4542], ["Ca", "24g", 0.0912, 0.0912, 0.7261]], "relaxed_in": "r²SCAN", "before_relaxation": {"source": "a calculated one from the Alexandria database", "space_group": "I-43m", "cell": {"a": 14.742}, "sites": [["Ba", "2a", 0, 0, 0], ["Ba", "8c", 0.1765, 0.1765, 0.1765], ["Ba", "24g", 0.1393, 0.1393, 0.4542], ["Ca", "24g", 0.0922, 0.0922, 0.725]]}}, "notes_on_the_results": {"notes": ["The magnetic order is undecided, since a rougher run with opposed spins, which are slight within the atomic spheres, ended near or below parallel spins and wasn't followed up. DFT often gives a metal weak moments that the real one lacks, so this one's may not be real.", "A distortion to a lower symmetry strains the crystal by up to 1.3% and shifts atoms by up to 0.06 Å, which is averaged out in the structure that is given."]}, "run_times": {"relaxation_and_ground_state": ["The learned potential PET-MAD, first guess at the structure, which DFT may not use (29 atoms): 15 s on 4 vCPUs (AMD EPYC).", "r²SCAN single point, 2 runs (29 atoms): 61 s (3×3×3 k-mesh, light settings) and 3.7 min (2×2×2 k-mesh, spin-polarised) on 4 vCPUs (Intel Xeon).", "r²SCAN single point, 20 runs (spin-polarised, light settings): from 48 s to 18 min (both of those: 29 atoms, 3×3×3 k-mesh) on 16 vCPUs, summing to 2.5 h.", "r²SCAN relaxation, 10 runs (29 atoms): from 27 s (4×4×4 k-mesh, 2 steps) to 92 min (4×4×4 k-mesh, spin-polarised, 7 steps) on 16 vCPUs, summing to 3.7 h.", "r²SCAN single point, 7 runs (29 atoms, 3×3×3 k-mesh, spin-polarised, light settings): 11 to 53 min each on 16 vCPUs, summing to 3.7 h.", "r²SCAN relaxation, with its SCF unconverged (29 atoms, 3×3×3 k-mesh, spin-polarised): 9.5 min on 16 vCPUs (AMD EPYC).", "r²SCAN relaxation (29 atoms, 3×3×3 k-mesh, spin-polarised, 8 steps): 2.9 h on 32 vCPUs (Intel Xeon).", "r²SCAN single point with band energies (29 atoms, 4×4×4 k-mesh, bands at 73 k-points, spin-polarised): 36 min on 16 vCPUs (Intel Xeon).", "Together these used 264 vCPU-hours."]}}